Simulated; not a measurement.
{"formula": "Mo12FeSi3", "space_group": "Pmmm", "property": "orbital make-up of the electronic states", "method": {"name": "r²SCAN, with Löwdin's projections of the states", "program": "our DFT code", "known_error": "In our tests on 61 crystals, our DFT code and VASP agreed within 0.05 eV on a centre and 1 point on a share nine times in ten, but another choice of orbitals often changes a share by 10 to 60% of itself, and typically moves a centre by 0.1 eV, or by 0.3 for an early metal's d and 0.7 for a metal's p."}, "notes": ["Our DFT code projects the states on free atoms' orbitals, made orthogonal by Löwdin's method, and our own script averages over energy, so counts and shares are approximate.", "A shell's centre is the mean energy of the middle 80% of its filled states, over all its element's atoms, and its marks are the means around their 10% and 90% points. Its count includes its share of the bonds, so a formally empty shell has one too.", "Energies are from the Fermi level, and states are counted down to −12 eV, or −17 for Mo 4d and Si 3p. A shell may have gaps between its marks, so its centre is a mean and needn't be a level. Weight in a distant band can pull a mark far out, and the centre too.", "Densities of states are of both spins, and are converged to about 5%, except beside narrow peaks and in dips. Those at the Fermi level are averaged over about 0.1 eV, so beside a steep edge they take in its tail.", "The rest of the states lies in shells that aren't named, such as most elements' outer s, or in no orbital, as between the atoms. Most metals' empty p shells aren't projected on, so their neighbours' counts and shares take in part of that weight.", "The remaining notes are on the crystal's structure and ground state.", "r²SCAN puts the magnetic metals Cr, Fe and Co too low in energy beside many of their compounds, so one that has been made can seem unstable, most of all where that element is among its competing phases.", "r²SCAN can give a metal moments that are too large, or that the real one lacks, and can choose the wrong order."], "structure": {"cell": {"a": 4.89, "b": 4.891, "c": 9.788}, "sites": [["Mo", "2m", 0, 0.2482, 0], ["Mo", "2n", 0, 0.2501, 0.5], ["Mo", "2s", 0.5, 0, 0.1256], ["Mo", "2s", 0.5, 0, 0.3749], ["Mo", "4x", 0.2489, 0.5, 0.2505], ["Fe", "1f", 0.5, 0.5, 0], ["Si", "1h", 0.5, 0.5, 0.5], ["Si", "2q", 0, 0, 0.2493]], "relaxed_in": "r²SCAN", "starting_structure": "a calculated one, made by putting other elements into a structure from the Materials Project or the Crystallography Open Database and relaxing it with the learned potential PET-OMat"}, "values": {"filled_shells": {"Mo 4d": {"electrons_per_atom": 5.3, "centre_eV": -3.0, "lower_mark_eV": -5.3, "upper_mark_eV": -0.9}, "Fe 3d": {"electrons_per_atom": 6.5, "centre_eV": -3.2, "lower_mark_eV": -4.7, "upper_mark_eV": -1.0}, "Si 3p": {"electrons_per_atom": 2.8, "centre_eV": -4.35, "lower_mark_eV": -6.0, "upper_mark_eV": -1.6}}, "states_at_the_fermi_level_per_eV_per_atom": 0.49, "mean_states_per_eV_per_atom_in_ranges_from_the_fermi_level": {"−1.5 to 0 eV": 0.66, "−0.3 to 0 eV": 0.48, "0 to 0.3 eV": 0.48, "0 to 1.5 eV": 0.67}, "shares_at_the_fermi_level_percent": {"Mo 4d": 77, "Fe 3d": 9, "Si 3p": 5, "the rest": 8}, "states_at_the_fermi_level_per_eV_per_atom_of_its_element": {"Mo 4d": 0.5, "Fe 3d": 0.74, "Si 3p": 0.12}}, "ground_state": {"method": "r²SCAN", "program": "our DFT code", "energy_above_hull_meV_per_atom": 16, "magnetic_order": "antiferromagnetic"}, "notes_on_the_results": {"notes": ["Within 1.5 eV of the Fermi level the density of states, per eV and atom and averaged over about 0.1 eV, is highest (1.12) at the lower end of that range. Within 1.5 eV of the Fermi level it is lowest (0.40) at −0.65 eV."]}, "run_times": {"this_property": ["Our DFT code, r²SCAN single point with density of states (32 atoms, 6×6×6 k-mesh, 10×10×10 k-mesh for the density of states, spin-polarised): 3.5 min on 16 vCPUs (AMD EPYC)."]}}